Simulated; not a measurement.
{"formula": "SrCaZn2", "space_group": "Amm2", "property": "Bader charges", "method": {"name": "r²SCAN, with Bader's analysis of the density", "program": "our DFT code", "known_error": "In our tests on over 100 crystals, our DFT code's and VASP's mean charges of an element differed by 0.01 e in the median, and by about 0.3 e at most, in perchlorates, where our DFT code's match a calculation with all the electrons."}, "notes": ["A Bader charge is not an oxidation state: in a salt it's usually smaller, and in an alloy it also counts how the atoms share the space.", "Our own script averages the atoms' charges, and gives any maximum of the density on a bond between two like atoms of a non-metal or metalloid to those atoms.", "Electrons between the atoms, as in an electride, count as an atom's unless the density has a maximum there."], "structure": {"cell": {"a": 4.485, "b": 4.468, "c": 11.511}, "sites": [["Sr", "2a", 0, 0, 0], ["Ca", "2b", 0.5, 0, 0.2869], ["Zn", "2a", 0, 0, 0.7087], ["Zn", "2b", 0.5, 0, 0.596]], "relaxed_in": "r²SCAN", "starting_structure": "a calculated one from the Alexandria database"}, "values": {"mean_charges_e": {"Sr": 1.25, "Ca": 1.29, "Zn": -1.27}, "mean_basin_volumes_Å3": {"Sr": 23.4, "Ca": 18.3, "Zn": 36.8}}, "ground_state": {"method": "r²SCAN", "program": "our DFT code", "energy_above_hull_meV_per_atom": 24, "magnetic_order": "none"}, "run_times": {"this_property": ["Our DFT code, r²SCAN single point with Bader charges (4 atoms, 1,944 k-points): 51 s on 4 vCPUs (AMD EPYC)."]}}